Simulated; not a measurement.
{"formula": "SbO2", "space_group": "Pnna", "property": "Seebeck coefficient against doping and temperature", "of": {"carriers": "holes"}, "method": {"name": "Boltzmann equation at a constant relaxation time, on r²SCAN's bands with spin–orbit coupling", "program": "The DFT code and BoltzTraP2 26.3.1", "known_error": "In our only tests with gaps over 1 eV in r²SCAN, on three oxides and TiCoSb, whose gaps reach 2.2 eV, it fell short of all 14 measured coefficients, typically by a third. Our checks add no k-points between the lines that a note describes, so a value can occasionally be off by several times what they show, above all where many bands cross near an edge, as in a supercell."}, "notes": ["Each mass is that of one parabolic band with as many holes and the same conductivity or Seebeck coefficient.", "While one sign of carrier conducts, the coefficient depends on how the relaxation time changes with energy, and not on its length. The second set of values has scattering in proportion to the density of states, which in doped crystals missed measurements by more, nearly always falling short, and sometimes had the wrong sign.", "Doping only moves the Fermi level in the static crystal's bands, which is crude at 10²¹ per cm³. Phonon drag and polarons are left out, and whether the crystal can be so doped or so heated isn't calculated.", "The remaining notes are on the crystal's structure and ground state.", "The gap in r²SCAN is typically 20 to 30% too narrow, by our tests."], "caution": "Some of these results are doubtful; see the notes after them.", "structure": {"cell": {"a": 5.505, "b": 11.863, "c": 4.84}, "sites": [["Sb", "4c", 0.25, 0, 0.2117], ["Sb", "4d", 0.6162, 0.25, 0.25], ["O", "8e", 0.0803, 0.0952, 0.9197], ["O", "8e", 0.139, 0.6906, 0.0029]], "relaxed_in": "r²SCAN", "starting_structure": "a calculated one from the Materials Project"}, "values": {"net_doping_per_cm3": [1e+18, 1e+19, 1e+20, 1e+21], "seebeck_coefficient_microvolt_per_K": {"300 K": [702, 503, 306, 120], "600 K": [768, 570, 372, 177], "900 K": [802, 603, 405, 207]}, "seebeck_coefficient_with_scattering_by_density_of_states_microvolt_per_K": {"300 K": [671, 473, 277, 99], "600 K": [745, 547, 349, 157], "900 K": [786, 588, 390, 195]}, "seebeck_coefficient_by_axis_microvolt_per_K": {"a": {"300 K": [706, 507, 310, 121], "600 K": [769, 571, 373, 177], "900 K": [798, 600, 401, 202]}, "b": {"300 K": [642, 444, 248, 104], "600 K": [806, 608, 413, null], "900 K": [null, null, null, null]}, "c": {"300 K": [698, 500, 303, 118], "600 K": [759, 560, 362, 164], "900 K": [793, 594, 396, 198]}}, "conductivity_over_relaxation_time_1e18_per_ohm_m_s": {"300 K": [0.0074, 0.074, 0.73, 6.6], "600 K": [0.0061, 0.061, 0.6, 5.6], "900 K": [0.0051, 0.051, 0.51, 4.8]}, "conductivity_over_relaxation_time_by_axis_1e18_per_ohm_m_s": {"a": {"300 K": [0.017, 0.17, 1.7, 15], "600 K": [0.014, 0.14, 1.4, 13], "900 K": [0.012, 0.12, 1.2, 11]}, "b": {"300 K": [0.00088, 0.0087, 0.081, 0.46], "600 K": [0.00061, 0.0061, 0.06, null], "900 K": [null, null, null, null]}, "c": {"300 K": [0.0046, 0.046, 0.45, 4.0], "600 K": [0.0036, 0.036, 0.35, 3.2], "900 K": [0.0029, 0.029, 0.28, 2.6]}}, "fermi_level_below_the_valence_band_top_eV": {"300 K": [-0.15, -0.09, -0.03, 0.05], "600 K": [-0.36, -0.24, -0.12, 0.02], "900 K": [-0.58, -0.4, -0.22, -0.02]}, "conductivity_mass_in_electron_masses": {"300 K": [3.8, 3.8, 3.8, 4.3], "600 K": [4.6, 4.6, 4.7, 5.0], "900 K": [5.5, 5.5, 5.5, 5.9]}, "seebeck_mass_in_electron_masses": {"300 K": [5.0, 5.0, 5.0, 4.5], "600 K": [4.2, 4.2, 4.2, 3.9], "900 K": [3.6, 3.6, 3.6, 3.4]}, "highest_power_factor_over_relaxation_time_1e10_W_per_m_K2_s": {"300 K": 10, "600 K": 17, "900 K": 21}, "doping_at_that_power_factor_per_cm3": {"300 K": 5e+20, "600 K": 1e+21, "900 K": 1e+21}, "seebeck_coefficient_at_that_power_factor_microvolt_per_K": {"300 K": 170, "600 K": 180, "900 K": 207}, "gap_of_these_bands_eV": 2.63}, "ground_state": {"method": "r²SCAN", "program": "dft", "energy_above_hull_meV_per_atom": 5, "magnetic_order": "none"}, "notes_on_the_results": {"notes": ["The bands have a gap of 2.63 eV, against a gap of 2.63 eV without spin–orbit coupling.", "Within 0.3 eV of their top, the valence bands have maxima at the zone-boundary point k = (0, 0.5, 0) (one valley, shared by 2 bands). Here k is in the reciprocal axes of the conventional cell. Valleys with a barrier of under 15 meV between them count as one. Where two bands cross, the interpolation can make the crossing look like a valley.", "The sums count the calculated bands' states within 1.2 eV of the band edges, with BoltzTraP2's limit on the Fermi function's argument (fd._FD_XMAX) set to 60. For the second set, our script finds the mean squared velocity at each energy in bins of 0.005 meV, on up to eight randomly shifted k-meshes.", "BoltzTraP2 interpolated the bands from 495 k-points that symmetry leaves distinct, and misses further points near the edges by about 1 meV. The crystal's lattice planes lie up to 11.9 Å apart, so each k-point near a band edge was put on a line of 16 across the zone, at right angles to those planes. As a check, the sums were repeated with lines of half as many, and with a Fourier series that is smoother from one line to the next, each time with other random shifts. That changes the given tables of Seebeck coefficients and conductivities by 5% or less, with a coefficient's size taken as at least 86 μV/K and at most 500. Any that it changes by over 5%, or doesn't give, is null, as is an axis's coefficient wherever its conductivity is. So is any mass or power factor that rests on one, or itself changes by over 10%, or whose best doping isn't settled.", "The values without an axis are for grains of all orientations side by side. It can conduct under 5% as well along b as it does at best, so the coefficient there is of little use.", "The highest power factor is sought among the dopings of 10¹⁷ to 10²¹ per cm³ that give the coefficient the carriers' own sign, and leave the Fermi level within 0.5 eV of the gap. At 900 K it is still rising at one of those limits.", "The remaining notes are on the crystal's structure and ground state.", "The crystal lies 5 meV per atom above another structure of this formula, a measured one (COD 9005378) in space group C2/c."]}, "run_times": {"this_property": ["r²SCAN+SOC single point with band energies, 3 runs (24 atoms, 32 k-points): from 41 s (bands at 33 k-points) to 64 s (bands at 72 k-points) on 16 vCPUs (Intel Xeon), summing to 2.8 min.", "r²SCAN+SOC single point with band energies, 2 runs (24 atoms, 32 k-points): 98 s (bands at 178 k-points) and 2.5 min (bands at 177 k-points) on 16 vCPUs (Intel Xeon).", "BoltzTraP2, band interpolation and Boltzmann transport, 3 runs (24 atoms, 11 bands): from 10 s (266 irreducible k-points) to 16 s (495 irreducible k-points) on 4 vCPUs (AMD EPYC), summing to 41 s.", "BoltzTraP2, band interpolation and search for valleys (24 atoms, 11 bands, 146 irreducible k-points): 2 s on 4 vCPUs (AMD EPYC).", "Together these used 1.9 vCPU-hours."]}}